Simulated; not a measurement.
{"formula": "Sr3RuO6", "space_group": "P1", "property": "relaxed structure and formation energy", "method": {"name": "r²SCAN", "program": "dft", "known_error": "On oxides and halides in our tests, it missed measured formation enthalpies by 0.07 eV per atom and volumes by 1% on average. Its competing phases and elements may have used any of our builds. Put on one zero, their energies agreed within 0.13 meV per atom in nine of ten, but about one magnetic run in fifty ended in another state."}, "notes": ["The hull is built from a list of measured and predicted phases of these elements, in the same method. Most of those were relaxed by a learned potential and then loosely by DFT, which in a few left the potential's cell as it was.", "In our tests the cohesive energies of 22 transition metals missed by 0.4 eV per atom on average, and a compound carries its elements' errors in proportion.", "A label such as Sr1 counts that element's sites, in the structure's order.", "The formation energy is relative to fcc Sr (ferromagnetic in r²SCAN, unlike the real metal; the moments lower that metal by about 8 meV per Sr atom), hcp Ru and O₂ molecules.", "Without a U, r²SCAN can turn an insulating oxide or halide with moments into a metal.", "The calculation leaves out spin–orbit coupling, which is strong on Ru, and can change or remove the moments, and with them the order and any gap.", "r²SCAN can give a metal moments that are too large, or that the real one lacks, and can choose the wrong order."], "caution": "Some of these results are doubtful; see the notes after them.", "structure": {"cell": {"a": 10.19, "b": 9.986, "c": 10.17, "alpha": 79.42, "beta": 69.4, "gamma": 59.84}, "sites": [["Sr", "1a", 0, 0, 0], ["Sr", "1a", -0.0249, 0.9707, 0.3469], ["Sr", "1a", 0.0106, 0.3413, 0.0302], ["Sr", "1a", 0.0618, 0.6685, 0.8147], ["Sr", "1a", 0.1586, 1.0123, 0.5919], ["Sr", "1a", 0.2871, 0.2878, 0.3392], ["Sr", "1a", 0.3006, 0.6275, 0.4522], ["Sr", "1a", 0.3275, 0.6983, 0.0859], ["Sr", "1a", 0.3907, 1.0206, 0.8363], ["Sr", "1a", 0.3743, 0.3893, 0.9513], ["Sr", "1a", 0.5131, 0.2829, 0.5851], ["Sr", "1a", 0.5929, 0.9241, 0.4481], ["Sr", "1a", 0.6029, 0.6855, 0.259], ["Sr", "1a", 0.666, 0.983, 0.0333], ["Sr", "1a", 0.6898, 0.6485, 0.8962], ["Sr", "1a", 0.7899, 0.2945, 0.7855], ["Sr", "1a", 0.8745, 0.3601, 0.4006], ["Sr", "1a", 0.9136, 0.6425, 0.5544], ["Ru", "1a", 0.1462, 0.313, 0.6882], ["Ru", "1a", 0.3133, 1.0069, 0.1855], ["Ru", "1a", 0.4745, 0.6616, 0.6947], ["Ru", "1a", 0.6413, 0.3224, 0.2086], ["Ru", "1a", 0.819, 0.9896, 0.6841], ["Ru", "1a", 0.9714, 0.6657, 0.1914], ["O", "1a", 0.0316, 0.3237, 0.5643], ["O", "1a", 0.0311, 0.8231, 0.5783], ["O", "1a", 0.0853, 0.4452, 0.1866], ["O", "1a", 0.0701, 0.1789, 0.8219], ["O", "1a", 0.077, 0.6814, 0.3042], ["O", "1a", 0.1429, 0.1275, 0.3292], ["O", "1a", 0.1329, 0.6773, 0.0193], ["O", "1a", 0.1858, 1.0119, 0.08], ["O", "1a", 0.2187, 0.442, 0.5514], ["O", "1a", 0.2519, 0.3173, 0.8159], ["O", "1a", 0.3063, 0.816, 0.8122], ["O", "1a", 0.2975, 0.8285, 0.287], ["O", "1a", 0.3397, 0.128, 0.5951], ["O", "1a", 0.3546, 0.1566, 0.0698], ["O", "1a", 0.3589, 0.5576, 0.7002], ["O", "1a", 0.4228, 0.4441, 0.2026], ["O", "1a", 0.4286, 0.7643, 0.5288], ["O", "1a", 0.4648, 0.987, 0.2724], ["O", "1a", 0.4951, 0.8492, 0.0502], ["O", "1a", 0.5235, 0.544, 0.8731], ["O", "1a", 0.5974, 0.7654, 0.6838], ["O", "1a", 0.5821, 0.1943, 0.3374], ["O", "1a", 0.5929, 0.4422, 0.3726], ["O", "1a", 0.6171, 0.1583, 0.7939], ["O", "1a", 0.6603, 0.4982, 0.6134], ["O", "1a", 0.6992, 0.2158, 0.0468], ["O", "1a", 0.6909, 0.4761, 0.0996], ["O", "1a", 0.7334, 0.9816, 0.5512], ["O", "1a", 0.7751, 0.8398, 0.8009], ["O", "1a", 0.8081, 0.6481, 0.3627], ["O", "1a", 0.8583, 0.666, 0.0715], ["O", "1a", 0.8607, 0.2118, 0.2102], ["O", "1a", 0.8691, 0.1437, 0.5669], ["O", "1a", 0.8464, 0.8874, 0.1971], ["O", "1a", 0.9272, 0.9869, 0.8082], ["O", "1a", 0.9581, 0.4914, 0.7873]], "relaxed_in": "r²SCAN", "before_relaxation": {"source": "a guess, made by putting other elements into another crystal's structure, and relaxing or resizing it with learned potentials", "space_group": "P1", "cell": {"a": 10.044, "b": 10.076, "c": 10.097, "alpha": 80.53, "beta": 71.3, "gamma": 60.52}, "sites": [["Sr", "1a", 0, 0, 0], ["Sr", "1a", 0.0031, 0.9207, 0.3421], ["Sr", "1a", 0.0502, 0.3083, 0.0316], ["Sr", "1a", 0.1014, 0.6407, 0.8171], ["Sr", "1a", 0.1829, 0.963, 0.5958], ["Sr", "1a", 0.3121, 0.2407, 0.3281], ["Sr", "1a", 0.3254, 0.5809, 0.4466], ["Sr", "1a", 0.339, 0.6613, 0.071], ["Sr", "1a", 0.4069, 0.9754, 0.8393], ["Sr", "1a", 0.4342, 0.3223, 0.944], ["Sr", "1a", 0.5442, 0.2312, 0.5747], ["Sr", "1a", 0.5981, 0.8814, 0.4625], ["Sr", "1a", 0.627, 0.636, 0.2575], ["Sr", "1a", 0.693, 0.9371, 0.0338], ["Sr", "1a", 0.7256, 0.6033, 0.8974], ["Sr", "1a", 0.8141, 0.2578, 0.7744], ["Sr", "1a", 0.8956, 0.3085, 0.4009], ["Sr", "1a", 0.9366, 0.6042, 0.5533], ["Ru", "1a", 0.1724, 0.2747, 0.6853], ["Ru", "1a", 0.3415, 0.9549, 0.1831], ["Ru", "1a", 0.4992, 0.6158, 0.696], ["Ru", "1a", 0.6618, 0.283, 0.2057], ["Ru", "1a", 0.849, 0.9418, 0.68], ["Ru", "1a", 0.9993, 0.6111, 0.1943], ["O", "1a", 0.0521, 0.2791, 0.5715], ["O", "1a", 0.0629, 0.7804, 0.5772], ["O", "1a", 0.0774, 0.3952, 0.2307], ["O", "1a", 0.0877, 0.1548, 0.8253], ["O", "1a", 0.1074, 0.6298, 0.3083], ["O", "1a", 0.1737, 0.0738, 0.3303], ["O", "1a", 0.1819, 0.5583, 0.031], ["O", "1a", 0.2127, 0.9644, 0.0758], ["O", "1a", 0.2526, 0.3877, 0.541], ["O", "1a", 0.2878, 0.2686, 0.8047], ["O", "1a", 0.3087, 0.7691, 0.8114], ["O", "1a", 0.3268, 0.7763, 0.2776], ["O", "1a", 0.3577, 0.084, 0.5975], ["O", "1a", 0.368, 0.1212, 0.075], ["O", "1a", 0.3943, 0.4991, 0.6939], ["O", "1a", 0.4459, 0.4079, 0.1995], ["O", "1a", 0.4477, 0.7218, 0.5276], ["O", "1a", 0.4988, 0.9311, 0.2657], ["O", "1a", 0.5228, 0.8101, 0.0405], ["O", "1a", 0.5533, 0.5028, 0.871], ["O", "1a", 0.608, 0.7328, 0.6965], ["O", "1a", 0.6098, 0.1433, 0.3242], ["O", "1a", 0.617, 0.3953, 0.3718], ["O", "1a", 0.6463, 0.1039, 0.7845], ["O", "1a", 0.6939, 0.4632, 0.6052], ["O", "1a", 0.7073, 0.1802, 0.036], ["O", "1a", 0.7253, 0.4241, 0.0944], ["O", "1a", 0.7693, 0.9244, 0.5421], ["O", "1a", 0.8124, 0.7929, 0.7978], ["O", "1a", 0.8207, 0.6366, 0.3583], ["O", "1a", 0.8831, 0.6115, 0.0739], ["O", "1a", 0.8861, 0.1677, 0.2097], ["O", "1a", 0.8898, 0.0984, 0.5628], ["O", "1a", 0.9207, 0.8276, 0.1572], ["O", "1a", 0.9551, 0.9525, 0.8019], ["O", "1a", 0.9974, 0.4604, 0.778]]}}, "values": {"formation_energy_eV_per_atom": -2.356, "energy_above_hull_meV_per_atom": 0, "cohesive_energy_eV_per_atom": 5.23, "band_gap_eV": 0.0, "states_at_fermi_level_per_eV_per_atom": 0.16, "unenhanced_sommerfeld_coefficient_mJ_per_K2_per_mol_of_atoms": 0.39, "density_g_per_cm3": 5.47, "volume_Å3_per_atom": 13.96, "magnetic_order": "ferrimagnetic", "kind_of_order_is_decided_in_this_method": false, "net_moment_μB_per_formula_unit": 0.67, "dimensions_of_bonding": 3, "is_polar": true, "nearest_neighbours_Å": {"Ru–O": 1.79, "Sr–O": 2.31}, "neighbours": {"Sr1, Sr7, Sr8 and Sr17": "8 O at 2.33 to 2.94 Å [more O from 3.26 Å]", "Sr2 and Sr6": "9 O at 2.49 to 2.96 Å [1 more O at 3.42 to 3.50 Å]", "Sr3, Sr5 and Sr18": "9 O at 2.52 to 3.17 Å [more O from 3.37 Å]", "Sr4": "8 O at 2.46 to 3.04 Å [1 more O at 3.23 Å]", "Sr9": "10 O at 2.57 to 3.30 Å and 2 Ru at 3.27 and 3.35 Å [1 more O at 3.56 Å]", "Sr10": "9 O at 2.48 to 3.28 Å", "Sr11": "10 O at 2.54 to 3.28 Å", "Sr12 and Sr13": "8 O at 2.36 to 2.84 Å", "Sr14": "9 O at 2.54 to 2.85 Å", "Sr15": "7 O (6 at 2.31 to 2.51 and 1 at 2.95 Å) [distorted SrO₇ pentagonal bipyramid]", "Sr16": "9 O (8 at 2.56 to 2.79 and 1 at 3.20 Å) [1 more O at 3.54 Å]", "Ru1, Ru5 and Ru6": "6 O at 1.87 to 2.00 Å [RuO₆ octahedron, angles 86 to 95°]", "Ru2, Ru3 and Ru4": "6 O at 1.79 to 2.05 Å [RuO₆ octahedron, uneven bonds, angles 82 to 101°]", "O1, O2, O4, O8, O10, O13 and O31": "1 Ru at 1.93 to 2.00 Å and 5 Sr at 2.37 to 3.04 Å", "O3, O5, O6, O7, O9, O12, O15, O17, O18, O21, O23, O28, O32 and O34": "1 Ru at 1.83 to 2.00 Å and 4 Sr at 2.33 to 2.94 Å", "O11": "1 Ru at 1.82 Å and 4 Sr (1 at 2.66, 2 at 2.85 and 1 at 2.99 Å)", "O14": "1 Ru at 1.85 Å and 5 Sr at 2.48 to 3.17 Å", "O16": "1 Ru at 1.95 Å and 4 Sr (2 at 2.45 to 2.51 and 2 at 2.92 to 2.96 Å)", "O19 and O35": "1 Ru at 1.93 to 1.97 Å and 5 Sr (1 at 2.32 to 2.36 and 4 at 2.63 to 2.85 Å)", "O20 and O30": "1 Ru at 1.99 to 2.05 Å and 4 Sr at 2.48 to 2.59 Å", "O22 and O27": "1 Ru at 1.82 to 1.90 Å and 3 Sr at 2.44 to 2.69 Å", "O24, O33 and O36": "1 Ru at 1.93 to 1.98 Å and 5 Sr (4 at 2.31 to 2.77 and 1 at 3.11 to 3.20 Å)", "O25": "1 Ru at 1.79 Å and 3 Sr (1 at 2.47, 1 at 2.56 and 1 at 3.28 Å)", "O26": "1 Ru at 1.88 Å and 4 Sr (3 at 2.54 to 2.64 and 1 at 3.28 Å)", "O29": "1 Ru at 1.87 Å and 5 Sr (3 at 2.40 to 2.58 and 2 at 2.95 to 3.30 Å)"}, "shortest_distances_of_other_pairs_Å": {"Sr–Ru": 3.23, "Sr–Sr": 3.27}, "lowest_mixture_of_other_formulas": [{"formula": "Sr4Ru2O9", "space_group": "P321", "share_of_atoms": 0.75, "formation_energy_eV_per_atom": -2.319, "structure_is_from": "the Materials Project"}, {"formula": "SrO2", "space_group": "C2/c", "share_of_atoms": 0.15, "formation_energy_eV_per_atom": -2.097, "structure_is_from": "OQMD"}, {"formula": "SrO", "space_group": "Fm-3m", "share_of_atoms": 0.1, "formation_energy_eV_per_atom": -2.976, "structure_is_from": "the Materials Project"}], "energy_above_that_mixture_meV_per_atom": -5}, "notes_on_the_results": {"notes": ["DFT reaches this structure both by itself and after a learned potential has taken the relaxation's first steps. No distortion of lower symmetry was looked for, except any that an order of spins or orbitals brings, so the crystal may be unstable against one.", "The states at the Fermi level are averaged over about 0.1 eV. Its bands overlap so little that this average may be what gives it most of them, so they and the Sommerfeld coefficient are only rough.", "The crystal's relaxation moved far from the starting structure.", "Through its 7 to 10 O, each Sr shares faces with 4 to 8 Sr and 0 to 2 Ru, edges with 0 to 5 Sr and 1 to 3 Ru, and corners with 2 to 8 Sr and 0 to 5 Ru. Through its 6 O, each Ru shares faces with 0 to 7 Sr, edges with 1 to 11 Sr, and corners with 3 to 7 Sr.", "The SrO₂ in the mixture lies 9 meV per atom below a measured form, which is in space group I4/mmm (COD 1010114).", "The magnetic order is undecided, since the lowest states are too close to rank with confidence.", "Any gap is under 0.05 eV, as the valence and conduction bands touch or nearly do."]}, "run_times": {"relaxation_and_ground_state": ["The learned potential PET-MAD, first guess at the structure, which DFT may not use (60 atoms): 19 s on 4 vCPUs (Intel Xeon).", "r²SCAN single point, 55 runs: from 76 s (60 atoms, 48 k-points, light settings) to 8.9 min (60 atoms, 5×5×5 k-mesh, spin-polarised) on 16 vCPUs, summing to 2.7 h.", "r²SCAN single point, 5 runs (spin-polarised): from 7.0 min (60 atoms, 180 k-points) to 40 min (120 atoms, 90 k-points) on 32 vCPUs, summing to 86 min.", "r²SCAN relaxation, 4 runs (60 atoms, spin-polarised): from 7.3 min (4×4×4 k-mesh, 5 steps) to 9.8 min (4×4×4 k-mesh, 7 steps) on 16 vCPUs (AMD EPYC), summing to 33 min.", "r²SCAN relaxation (120 atoms, 32 k-points, spin-polarised, 6 steps): 9.4 min on 32 vCPUs (AMD EPYC).", "r²SCAN single point with band energies, 3 runs (60 atoms, 180 k-points, spin-polarised): from 7.1 min (bands at 22 k-points) to 11 min (bands at 197 k-points) on 32 vCPUs (AMD EPYC), summing to 25 min.", "Together these used 117 vCPU-hours."]}}